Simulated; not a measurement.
{"formula": "FeH2Cl2", "space_group": "Cccm", "property": "Bader charges", "method": {"name": "r²SCAN+U+rVV10 (U = 2.5 eV on Fe), with Bader's analysis of the density", "program": "our DFT code", "known_error": "In our tests on over 100 crystals, our DFT code's and VASP's mean charges of an element differed by 0.01 e in the median, and by about 0.3 e at most, in perchlorates, where our DFT code's match a calculation with all the electrons."}, "notes": ["A Bader charge is not an oxidation state: in a salt it's usually smaller, and in an alloy it also counts how the atoms share the space.", "Our own script averages the atoms' charges, and gives any maximum of the density on a bond between two like atoms of a non-metal or metalloid to those atoms.", "The remaining notes are on the crystal's structure and ground state.", "In our tests on five chlorides and bromides, the gap in r²SCAN with a U was up to 1.5 eV too narrow.", "r²SCAN+U+rVV10 can choose the wrong magnetic order, or give one to a crystal that really has none."], "values": {"mean_charges_e": {"Fe": 1.33, "H": 0.0, "Cl": -0.66}, "mean_basin_volumes_Å3": {"Fe": 13.4, "H": 9.0, "Cl": 31.4}}, "structure": {"cell": {"a": 5.355, "b": 5.513, "c": 12.793}, "sites": [["Fe", "4a", 0, 0, 0.25], ["H", "8l", 0.199, 0.296, 0], ["Cl", "8k", 0.25, 0.25, 0.3518]], "relaxed_in": "r²SCAN+U+rVV10 (U = 2.5 eV on Fe)", "starting_structure": "a calculated one from the Alexandria database"}, "ground_state": {"method": "r²SCAN+U+rVV10", "program": "our DFT code", "energy_above_hull_meV_per_atom": 59, "magnetic_order": "antiferromagnetic"}, "notes_on_the_results": {"notes": ["The remaining notes are on the crystal's structure and ground state.", "The crystal's relaxation began in space group C2/c with 10 atoms in the primitive cell, and ended within 0.03 Å of the higher symmetry of space group Cccm."]}, "run_times": {"this_property": ["Our DFT code, r²SCAN+U+rVV10 single point with Bader charges (20 atoms, 100 k-points, spin-polarised): 46 s on 16 vCPUs (Intel Xeon)."]}}